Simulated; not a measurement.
{"formula": "Ni3PS", "space_group": "P2_1/m", "property": "electric field gradients and quadrupole couplings", "method": {"name": "r²SCAN", "program": "our DFT code", "known_error": "In our tests on 74 crystals, 83 quadrupole couplings of various elements lay typically 10% from the measured ones, and within 25% four times in five, though small ones can be far off."}, "notes": ["The gradients are for atoms at rest. Vzz is the tensor's principal value of largest size. A coupling is the size of eQVzz/h, for the isotope's tabulated quadrupole moment Q (Stone, IAEA, INDC(NDS)-0833, 2021). A site's number counts its element's sites in the structure's order."], "caution": "Some of these results are doubtful; see the notes after them.", "structure": {"cell": {"a": 5.087, "b": 3.664, "c": 7.343, "beta": 91.03}, "sites": [["Ni", "2e", 0.0003, 0.25, 0.3732], ["Ni", "2e", 0.5024, 0.25, 0.3781], ["Ni", "2e", 0.9986, 0.25, 0.8732], ["P", "2e", 0.2515, 0.25, 0.6273], ["S", "2e", 0.2495, 0.25, 0.1276]], "relaxed_in": "r²SCAN", "starting_structure": "a calculated one from the Alexandria database"}, "values": {"sites": {"Ni1": {"Vzz_1e21_V_per_m2": -1.35, "asymmetry": 0.15, "isotope": "61Ni", "quadrupole_coupling_size_MHz": 5.28, "highest_NQR_line_MHz": 2.65}, "Ni2": {"Vzz_1e21_V_per_m2": -2.86, "asymmetry": 0.71, "isotope": "61Ni", "quadrupole_coupling_size_MHz": 11.2, "highest_NQR_line_MHz": 6.06}, "Ni3": {"Vzz_1e21_V_per_m2": 2.85, "asymmetry": 0.19, "isotope": "61Ni", "quadrupole_coupling_size_MHz": 11.2, "highest_NQR_line_MHz": 5.61}, "P": {"Vzz_1e21_V_per_m2": 1.94, "asymmetry": 0.24}, "S": {"Vzz_1e21_V_per_m2": 1.65, "asymmetry": 0.86, "Vzz_axis": "towards a neighbouring Ni", "isotope": "33S", "quadrupole_coupling_size_MHz": 2.76, "highest_NQR_line_MHz": 1.54}}}, "ground_state": {"method": "r²SCAN", "program": "our DFT code", "energy_above_hull_meV_per_atom": 69, "magnetic_order": "none"}, "notes_on_the_results": {"notes": ["By Löwdin's projections, S's p orbital along the axis of Vzz holds 1.54 electrons, and the two across it 1.56 each on average. These counts move charge from anions to cations, so they compare only between sites with like neighbours, and to about 0.03 electron. In our tests an imbalance of under 0.2 electron followed the gradient poorly.", "The gradient at Ni1, Ni2 and Ni3 is less sure than the known error says. In our repeats of gradients over 0.3 × 10²¹ V/m² that passed our other checks, our DFT code's and VASP's sizes differed by over a quarter at 17 of 48 sites of Ni and 12 of 44 of Ir, against 4% of all others.", "At Ni1, Ni2, Ni3 and P, a coarser mesh of k-points may change the gradient by up to a quarter, or by 0.04 × 10²¹ V/m² where it is small.", "Where the asymmetry is near 1, Vzz's sign and axis say little."]}, "run_times": {"this_property": ["Our DFT code, r²SCAN single point with electric field gradients, 2 runs (10 atoms): 22 s (1,296 k-points) and 44 s (2,816 k-points) on 16 vCPUs (AMD EPYC).", "Our DFT code, r²SCAN single point (10 atoms, 630 k-points): 30 s on 16 vCPUs (AMD EPYC).", "Together these used 26 vCPU-minutes."]}}